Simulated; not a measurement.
{"formula": "ZrPd5Sn", "space_group": "P4/mmm", "property": "relaxed structure and formation energy", "method": {"name": "r²SCAN", "program": "dft", "known_error": "On alloys and other crystals with few anions or none in our tests, it missed measured formation enthalpies by 0.05 eV per atom and volumes by 1.5% on average. Its competing phases and elements may have used any of our builds. Put on one zero, their energies agreed within 0.13 meV per atom in nine of ten, but about one magnetic run in fifty ended in another state."}, "notes": ["A learned potential took the relaxation's first steps, and DFT finished it. No distortion of lower symmetry was looked for, except any that an order of spins or orbitals brings, so the crystal may be unstable against one.", "The values with spin–orbit coupling rest on a further run, with no atom moved. All the others leave it out.", "The hull is built from a list of measured and predicted phases of these elements, in the same method. Most of those were relaxed by a learned potential and then loosely by DFT, which in a few left the potential's cell as it was.", "In our tests the cohesive energies of 22 transition metals missed by 0.4 eV per atom on average, and a compound carries its elements' errors in proportion.", "The states at the Fermi level are averaged over about 0.1 eV.", "A label such as Pd1 counts that element's sites, in the structure's order.", "The formation energy is relative to ω-Zr (lower in r²SCAN than its usual form), fcc Pd (ferromagnetic in r²SCAN, unlike the real metal; the moments lower that metal by about 10 meV per Pd atom) and grey Sn.", "Our list of phases has no other structure of this formula, so none was compared.", "r²SCAN puts grey tin, the reference for Sn, about 0.1 eV per atom too far below white tin, the metal (against the real difference in Mehl et al., arXiv:2010.07168). So a metal's formation energy can be about 0.1 eV too high for each Sn atom, as our fit to measured intermetallics also finds, with a wide scatter. That changes its energy above the hull only where elemental Sn is a competing phase."], "structure": {"cell": {"a": 4.049, "c": 7.403}, "sites": [["Zr", "1a", 0, 0, 0], ["Pd", "1c", 0.5, 0.5, 0], ["Pd", "4i", 0, 0.5, 0.2623], ["Sn", "1d", 0.5, 0.5, 0.5]], "relaxed_in": "r²SCAN", "before_relaxation": {"source": "a calculated one from the Alexandria database", "space_group": "P4/mmm", "cell": {"a": 4.086, "c": 7.47}, "sites": [["Zr", "1a", 0, 0, 0], ["Pd", "1c", 0.5, 0.5, 0], ["Pd", "4i", 0, 0.5, 0.2624], ["Sn", "1d", 0.5, 0.5, 0.5]]}}, "values": {"formation_energy_eV_per_atom": -0.68, "energy_above_hull_meV_per_atom": 30, "cohesive_energy_eV_per_atom": 4.89, "band_gap_eV": 0.0, "states_at_fermi_level_per_eV_per_atom": 0.26, "unenhanced_sommerfeld_coefficient_mJ_per_K2_per_mol_of_atoms": 0.6, "density_g_per_cm3": 10.15, "volume_Å3_per_atom": 17.33, "magnetic_order": "none", "formation_energy_with_spin_orbit_eV_per_atom": -0.676, "band_gap_with_spin_orbit_eV": 0.0, "states_at_fermi_level_with_spin_orbit_per_eV_per_atom": 0.25, "dimensions_of_bonding": 3, "is_polar": false, "nearest_neighbours_Å": {"Pd–Sn": 2.68, "Pd–Pd": 2.8, "Zr–Pd": 2.8}, "neighbours": {"Zr": "12 Pd (8 at 2.80 and 4 at 2.86 Å) [cuboctahedron]", "Pd1": "8 Pd at 2.80 Å and 4 Zr at 2.86 Å [cuboctahedron]", "Pd2": "2 Sn at 2.68 Å, 2 Zr at 2.80 Å and 6 Pd (2 at 2.80 and 4 at 2.86 Å)", "Sn": "8 Pd at 2.68 Å [cube]"}, "lowest_mixture_of_other_formulas": [{"formula": "ZrPd3", "space_group": "P6_3/mmc", "share_of_atoms": 0.571, "formation_energy_eV_per_atom": -0.847, "structure_is_from": "the Materials Project"}, {"formula": "Pd2Sn", "space_group": "Pnma", "share_of_atoms": 0.429, "formation_energy_eV_per_atom": -0.528, "structure_is_from": "the Materials Project"}], "energy_above_that_mixture_meV_per_atom": 30}, "notes_on_the_results": {"notes": ["No lower state came from starting with parallel spins.", "Its electrons could fill whole bands, but these overlap the next by at least 1.66 eV."]}, "run_times": {"relaxation_and_ground_state": ["The learned potential PET-MAD, first guess at the structure, which DFT may not use (7 atoms): 19 s on 4 vCPUs (AMD EPYC).", "r²SCAN single point, 5 runs (7 atoms): from 6 s (294 k-points, light settings) to 14 s (720 k-points) on 4 vCPUs (AMD EPYC), summing to 47 s.", "r²SCAN relaxation (7 atoms, 294 k-points, 5 steps): 16 s on 4 vCPUs (AMD EPYC).", "r²SCAN single point with band energies (7 atoms, 384 k-points, bands at 186 k-points): 18 s on 4 vCPUs (AMD EPYC).", "r²SCAN single point with density of states (7 atoms, 144 k-points, 1,152-point k-mesh for the density of states): 12 s on 4 vCPUs (AMD EPYC).", "r²SCAN+SOC single point with density of states (7 atoms, 144 k-points, 1,152-point k-mesh for the density of states): 17 s on 16 vCPUs (AMD EPYC).", "Together these used 12 vCPU-minutes."]}}